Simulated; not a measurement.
{"formula": "AgSbSe2", "space_group": "Cm", "property": "orbital make-up of the electronic states", "method": {"name": "r²SCAN+rVV10, with Löwdin's projections of the states", "program": "our DFT code", "known_error": "In our tests on 61 crystals, our DFT code and VASP agreed within 0.05 eV on a centre and 1 point on a share nine times in ten, but another choice of orbitals often changes a share by 10 to 60% of itself, and typically moves a centre by 0.1 eV, or by 0.3 for an early metal's d and 0.7 for a metal's p."}, "notes": ["Our DFT code projects the states on free atoms' orbitals, made orthogonal by Löwdin's method, and our own script averages over energy, so counts and shares are approximate.", "A shell's centre is the mean energy of the middle 80% of its filled states, over all its element's atoms, and its marks are the means around their 10% and 90% points. Its count includes its share of the bonds, so a formally empty shell has one too.", "Energies are from the Fermi level, and states are counted down to −12 eV, or −17 for Sb 5s, Sb 5p and Se 4p. A shell may have gaps between its marks, so its centre is a mean and needn't be a level. Weight in a distant band can pull a mark far out, and the centre too.", "Densities of states are of both spins, and are converged to about 5%, except beside narrow peaks and in dips. Those at the Fermi level are averaged over about 0.1 eV, so beside a steep edge they take in its tail.", "The rest of the states lies in shells that aren't named, such as most elements' outer s, or in no orbital, as between the atoms. Most metals' empty p shells aren't projected on, so their neighbours' counts and shares take in part of that weight.", "These states are calculated without spin–orbit coupling, which would split Sb 5p and Se 4p.", "The remaining notes are on the crystal's structure and ground state.", "r²SCAN+rVV10 puts Cu's and Ag's filled d levels too high, so such a compound's gap is typically 0.6 to 1.1 eV too narrow, and can close."], "caution": "The crystal's structure or ground state is in some doubt; see the notes after the results.", "structure": {"cell": {"a": 5.693, "b": 5.677, "c": 6.043, "beta": 90.83}, "sites": [["Ag", "2a", 0, 0, 0], ["Sb", "2a", 0.4993, 0, 0.4916], ["Se", "2a", 0.4933, 0, 0.0736], ["Se", "2a", 0.9808, 0, 0.5526]], "relaxed_in": "r²SCAN+rVV10", "starting_structure": "a calculated one from the Open Quantum Materials Database"}, "values": {"filled_shells": {"Ag 4d": {"electrons_per_atom": 9.9, "centre_eV": -3.59, "lower_mark_eV": -4.6, "upper_mark_eV": -2.2}, "Sb 5s": {"electrons_per_atom": 1.8, "centre_eV": -9.19, "lower_mark_eV": -14.0, "upper_mark_eV": -2.5}, "Sb 5p": {"electrons_per_atom": 2.6, "centre_eV": null, "lower_mark_eV": null, "upper_mark_eV": -1.4}, "Se 4p": {"electrons_per_atom": 4.6, "centre_eV": -3.32, "lower_mark_eV": -6.3, "upper_mark_eV": -1.0}}, "states_at_the_fermi_level_per_eV_per_atom": 0.023, "mean_states_per_eV_per_atom_in_ranges_from_the_fermi_level": {"−1.5 to 0 eV": 0.49, "−0.3 to 0 eV": 0.085, "0 to 0.3 eV": 0.034, "0 to 1.5 eV": 0.21}, "shares_at_the_fermi_level_percent": {"Se 4p": 55, "Sb 5p": 19, "Ag 4d": 12, "Sb 5s": 8, "the rest": 7}, "states_at_the_fermi_level_per_eV_per_atom_of_its_element": {"Ag 4d": 0.011, "Sb 5s": 0.007, "Sb 5p": 0.017, "Se 4p": 0.025}}, "ground_state": {"method": "r²SCAN+rVV10", "program": "our DFT code", "energy_above_hull_meV_per_atom": 32, "magnetic_order": "none"}, "notes_on_the_results": {"notes": ["Part of Sb 5p lies far down, among the s bands, which pull its lower mark down to −11.8 eV, and can pull its centre too, which comes out at −4.56 eV, so neither is given as a value.", "Within 1.5 eV of the Fermi level the density of states, per eV and atom and averaged over about 0.1 eV, is highest (0.79) at −1.45 eV. Within 1.5 eV of the Fermi level it is lowest (0.014) at +0.05 eV.", "The remaining notes are on the crystal's structure and ground state.", "The crystal's relaxation began in space group Cc with 8 atoms in the primitive cell, and ended within 0.03 Å of the higher symmetry of space group Cm.", "The crystal lies 32 meV per atom above another structure of this formula, one built by analogy in space group C2/c."]}, "run_times": {"this_property": ["Our DFT code, r²SCAN+rVV10 single point with density of states (4 atoms, 245 k-points, 2,816-point k-mesh for the density of states): 43 s on 16 vCPUs (Intel Xeon)."]}}